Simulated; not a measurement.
{"formula": "Y2Pd2Pt4P", "space_group": "I4/mmm", "property": "Bader charges", "method": {"name": "r²SCAN, with Bader's analysis of the density", "program": "our DFT code", "known_error": "In our tests on over 100 crystals, our DFT code's and VASP's mean charges of an element differed by 0.01 e in the median, and by about 0.3 e at most, in perchlorates, where our DFT code's match a calculation with all the electrons."}, "notes": ["A Bader charge is not an oxidation state: in a salt it's usually smaller, and in an alloy it also counts how the atoms share the space.", "Our own script averages the atoms' charges, and gives any maximum of the density on a bond between two like atoms of a non-metal or metalloid to those atoms.", "Electrons between the atoms, as in an electride, count as an atom's unless the density has a maximum there.", "The values leave out spin–orbit coupling."], "structure": {"cell": {"a": 6.093, "c": 8.551}, "sites": [["Y", "4d", 0, 0.5, 0.25], ["Pd", "4e", 0, 0, 0.2694], ["Pt", "8h", 0.2659, 0.2659, 0], ["P", "2a", 0, 0, 0]], "relaxed_in": "r²SCAN", "starting_structure": "a calculated one from the Alexandria database"}, "values": {"mean_charges_e": {"Y": 1.88, "Pd": -0.39, "Pt": -0.81, "P": 0.28}, "mean_basin_volumes_Å3": {"Y": 13.9, "Pd": 17.9, "Pt": 21.1, "P": 10.9}}, "ground_state": {"method": "r²SCAN", "program": "our DFT code", "energy_above_hull_meV_per_atom": 69, "magnetic_order": "none"}, "run_times": {"this_property": ["Our DFT code, r²SCAN single point with Bader charges (9 atoms, 8×8×8 k-mesh): 18 s on 4 vCPUs (AMD EPYC)."]}}